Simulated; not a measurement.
{"formula": "Ca2Cr2O5", "space_group": "Ima2", "property": "spontaneous polarisation and its reversal", "method": {"name": "r²SCAN+U (U = 1 eV on Cr), by the Berry phase along a path from a relaxed non-polar structure, at 0 K", "program": "The DFT code, with our own scripts for that structure, the path, the branch and the barrier", "known_error": "In our tests on 22 ferroelectric phases, the polarisation at 0 K was typically 28% from the one measured at finite temperature and usually too high, by half or more in all five with barriers under 5 meV per atom. At worst it was 6.6 times the measured one in SrBi₂Ta₂O₉ and 3.5 times in Sn₂P₂S₆, or 1.9 and 2.3 times other published values, which we took up only after seeing those misses. No measurement tests the barrier or the field."}, "notes": ["The polarisation is the change from the reference, a non-polar structure halfway to the reversed crystal, on the one branch that the Berry phase follows over 10 points of a path from there to the crystal, which are interpolated and not relaxed. It is the charge that this route carries, and one that moves other atoms, or turns whole molecules, can give another size or the opposite sign.", "The reference was relaxed with its symmetry held, and is given with its own axes, origin and order of sites.", "The shifts of the crystal's sites run from the reference to the crystal, and are measured from the mean of the O atoms.", "The reference is the top of the path. Another route could be easier.", "The ideal field comes from the path's steepest slope of the energy against the polarisation, with the whole crystal turning over at once. Real crystals switch at far lower fields, by moving the walls between domains, if they don't break down first.", "Beside a near reference, a far one is taken for the top of the polar well only where a firm path with a low barrier leads to it.", "The remaining notes are on the crystal's structure and ground state.", "In our tests on oxides, the gap in r²SCAN with a U missed measured ones by 0.5 eV on average, and was about as often too wide as too narrow.", "r²SCAN+U can choose the wrong magnetic order, or give one to a crystal that really has none."], "caution": "Some of these results are doubtful; see the notes after them.", "values": {"spontaneous_polarisation_μC_per_cm2": 31.6, "switching_barrier_upper_bound_meV_per_atom": 65.5, "polar_well_depth_upper_bound_meV_per_atom": 65.5, "ideal_switching_field_upper_bound_MV_per_cm": 100, "its_components_along_the_axes_μC_per_cm2": {"c": 31.6}, "quanta_between_branches_μC_per_cm2": {"c": 38.8}, "shifts_along_the_polarisation_Å": {"Ca": 0.14, "Cr1": 0.12, "Cr2": 0.4, "O1": -0.38, "O2": 0.12, "O3": 0.06}, "reference_band_gap_eV": 0.47, "reference_energy_above_the_crystal_meV_per_atom": 65.5, "reference_structure": {"space_group": "Imma", "cell": {"a": 5.389, "b": 14.683, "c": 5.601}, "sites": [["Ca", "8h", 0, 0.1052, 0.4734], ["Cr", "4a", 0, 0, 0], ["Cr", "4e", 0, 0.25, 0.9297], ["O", "4e", 0, 0.25, 0.6135], ["O", "8g", 0.25, 0.5143, 0.25], ["O", "8h", 0, 0.1376, 0.0656]]}}, "structure": {"cell": {"a": 14.945, "b": 5.521, "c": 5.341}, "sites": [["Ca", "8c", 0.1039, 0.0213, 0], ["Cr", "4a", 0, 0, 0.4953], ["Cr", "4b", 0.25, 0.5663, 0.0489], ["O", "4b", 0.25, 0.6197, 0.4026], ["O", "8c", 0.013, 0.7483, 0.2466], ["O", "8c", 0.1357, 0.0576, 0.4856]], "relaxed_in": "r²SCAN+U (U = 1 eV on Cr)", "starting_structure": "a calculated one from the Materials Project"}, "ground_state": {"method": "r²SCAN+U", "program": "dft", "energy_above_hull_meV_per_atom": 157, "magnetic_order": "antiferromagnetic"}, "notes_on_the_results": {"notes": ["The path has a gap at every point that was calculated.", "Another reference, in space group P4/mmm, lies 160 meV per atom above the crystal. It gives no polarisation, since it came out with no gap, or one under 0.15 eV, which in a magnet may be a failing of the calculation.", "The search went on to far references, which take a large shear, or a shift of over 1.2 Å for some atom or 0.56 Å as a root mean square. Their paths' values are printed only for comparison, since a real crystal may well not switch by so long a route.", "A far one, in space group C2/c, lies 51.3 meV per atom above the crystal. Its unrelaxed path's barrier is 378 meV per atom, and it carries 84.9 μC/cm².", "A far one, in space group I4/mcm, lies 88.3 meV per atom above the crystal. It gives no polarisation, since it came out with no gap, or one under 0.15 eV, which in a magnet may be a failing of the calculation."]}, "run_times": {"this_property": ["r²SCAN+U relaxation, 8 runs (36 atoms, spin-polarised): from 23 s (50 k-points, 2 steps) to 71 s (200 k-points, 3 steps) on 16 vCPUs (AMD EPYC), summing to 5.7 min.", "r²SCAN+U single point, 3 runs (36 atoms, spin-polarised): from 23 s to 33 s (both of those: 100 k-points) on 16 vCPUs (AMD EPYC), summing to 82 s.", "r²SCAN+U single point with band energies, 5 runs (36 atoms, 100 k-points, spin-polarised): from 43 s (bands at 15 k-points) to 1.8 min (bands at 76 k-points) on 16 vCPUs (AMD EPYC), summing to 5.4 min.", "r²SCAN+U single point with Berry-phase polarisation, 32 runs (36 atoms, 50 k-points, spin-polarised): 2.0 to 5.9 min each on 16 vCPUs (AMD EPYC), summing to 1.8 h.", "The learned potential PET-OMat, screening of polarisation-switching paths (36 atoms, 2 paths): 21 s on 4 vCPUs (AMD EPYC).", "Together these used 31 vCPU-hours."]}}